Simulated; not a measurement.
{"material": "amorphous SiO₂/largely crystalline HfO₂ with an oxide layer of 50% Ca and 50% Sm", "family": "dipole layers between amorphous silica and largely crystalline hafnia", "design": {"dopant": "Sm", "codopant": "Ca", "share": 50}, "added_cations_1e14_per_cm2": {"Ca": 3.63, "Sm": 3.63}, "method": "Learned potentials made this structure. NEP89 quenched the two films, and PET-MAD relaxed them, and then, with every mass set to 25 u, melted the middle of the stack at 5000 K, held it at 3200 K for 4.5 ps, cooled it to 1400 K in 9 ps and then to 100 K, and relaxed it. r²SCAN in our DFT code at 500 eV (PAW, Γ point, dipole correction) then relaxed it for up to 12 steps, towards 0.12 eV/Å. Atoms tagged 0 stayed where the potentials put them, and those tagged 2 moved as one body. The undoped stacks' and crystalline oxides' values were calculated beforehand in our DFT code, with the same PAW files. A threshold shift is the vacuum step of a blank, which is the same stack with a layer of HfO₂, less this stack's. The learned potential is poor for open 4f shells, so it melted Y in place of Sm, and only the DFT relaxation tells the two apart. There Sm is trivalent, with its 4f electrons held in the core, so their levels are left out of the gap.", "check_against_measurements": "This method missed its check: for six elements, differences between mean shifts were 0.32 V off, where 0.25 was allowed and predicting no change gives 0.44. That supports a large change's direction, and not its size. The other quantities are unchecked. No measured shift was compared for Ca. No measured shift was compared for Sm.", "limits": "There is no silicon channel, gate metal or fixed charge, and the layer was put at the interface by hand. The potentials have no explicit long-range electrostatics. PET-MAD's energies favour large dipoles more than r²SCAN's do, so it probably exaggerates differences between layers. The slab's free faces can set its gap. The melt's height is fixed by an assumed volume for each oxide, which the added thickness mostly repeats.", "note": "This is one small glass. Its step scatters from glass to glass by 0.6 to 1.2 V, depending on the layer, so only the mean of many is a prediction. A state's shares are as our DFT code divides it among the atoms, and another division would give other shares.", "caution": "Some of these results are doubtful; see the notes after them.", "zero_of_the_shifts": "The blank only adds HfO₂ to HfO₂, which should shift nothing, yet its vacuum step lies 0.26 ± 0.05 V from that of the stack with no layer, for an unknown cause. So the zero of these shifts is unsure by about that much, and those from the blank were mostly more negative than the measured ones.", "threshold_shift_of_all_cells_V": {"mean": -0.645, "standard_error": 0.078, "cells": 128, "mean_from_the_stack_with_no_layer": -0.38}, "r2SCAN": {"vacuum_step_hafnia_less_silica_eV": 0.099, "slab_gap_eV": 3.793, "highest_filled_state_shares": {"O": 0.95, "Si": 0.0, "Hf": 0.04, "Ca": 0.0, "Sm": 0.0}, "lowest_empty_state_shares": {"O": 0.68, "Si": 0.17, "Hf": 0.01, "Ca": 0.09, "Sm": 0.05}, "threshold_shift_V": -1.957, "largest_force_left_eV_per_angstrom": 0.038, "dopants": {"Ca": {"effective_coordination_number": 4.96, "oxygen_bond_angstrom": 2.309, "share_of_its_oxygens_on_Si": 0.57, "share_of_its_oxygens_on_Hf": 0.52}, "Sm": {"effective_coordination_number": 5.22, "oxygen_bond_angstrom": 2.317, "share_of_its_oxygens_on_Si": 0.56, "share_of_its_oxygens_on_Hf": 0.56}}, "Si_O_Si_bridges": 40, "oxygens_on_one_Si": 16, "O_O_bonds": 0}, "structure_from_the_learned_potentials": {"cell_angstrom": [10.5, 10.5, 29.0], "elements": "O O Si O Si O O O O O Si Si O O O O O O O Si O O Si O O O O O Si O O O O Si O Si O Si O O Si O O O Si O O O Si O Si Si Si Si Si O O O O O O O O O Si Si Si Si O Si O Si Hf O O O Hf Hf O O O O O O Hf Hf O O O O O O O O O O O O O O O Hf Hf O O Hf Hf O O Hf Hf O O O Hf O O Hf Hf Hf O Hf O O O O O Hf O O Hf Hf O Hf O O O O Hf Hf O O Hf Hf Ca O Ca Ca O O Sm O Sm O O Ca O Sm O O O Sm", "tags": "000100110111100000111011001101010000010101100100101111111100111110000000112212212121222121111221222222112111122221221122112121122211211112121112111111111111111111", "positions_angstrom": [[3.497, 2.172, 6.336], [4.709, 10.22, 8.663], [0.591, 2.062, 8.698], [7.485, 2.579, 9.385], [2.102, 1.363, 6.346], [1.678, 7.81, 5.238], [0.938, 2.128, 10.277], [0.733, 6.655, 15.715], [9.574, 1.588, 8.354], [8.746, 0.282, 10.449], [6.099, 3.404, 9.276], [9.471, 7.182, 12.198], [5.708, 3.776, 10.748], [1.025, 2.388, 5.681], [9.637, 4.157, 6.429], [4.038, 8.484, 5.89], [7.383, 0.137, 8.305], [5.687, 0.768, 6.496], [3.856, 5.812, 10.484], [6.022, 1.834, 15.294], [9.288, 6.441, 10.666], [10.448, 8.305, 8.971], [4.939, 9.998, 10.321], [8.922, 6.039, 13.21], [1.365, 6.654, 7.619], [8.922, 6.267, 8.05], [7.952, 8.311, 9.532], [2.233, 7.801, 9.913], [2.509, 8.99, 5.996], [3.771, 2.872, 12.687], [2.26, 10.498, 5.471], [3.186, 0.312, 13.452], [4.19, 7.248, 8.267], [8.236, 1.189, 9.173], [9.948, 6.637, 5.703], [6.011, 10.142, 7.637], [7.526, 5.428, 6.009], [3.774, 7.24, 9.866], [5.747, 3.474, 6.411], [10.055, 3.098, 14.747], [4.978, 2.168, 6.95], [8.508, 8.576, 12.056], [0.457, 7.683, 12.404], [4.911, 2.234, 8.594], [9.001, 5.64, 6.558], [10.399, 9.66, 14.727], [5.216, 6.1, 6.371], [1.629, 1.094, 7.895], [0.294, 2.371, 11.812], [0.963, 3.523, 8.058], [6.085, 4.909, 16.247], [9.189, 7.304, 9.251], [0.895, 2.873, 15.689], [4.267, 1.278, 12.789], [7.937, 9.382, 10.763], [4.46, 8.497, 10.679], [5.61, 1.42, 13.716], [9.309, 2.928, 11.827], [6.573, 4.87, 8.464], [2.074, 9.091, 7.549], [0.376, 0.989, 12.677], [6.45, 9.974, 10.892], [1.383, 3.528, 12.343], [4.344, 0.758, 11.205], [2.552, 3.653, 13.494], [6.244, 4.941, 6.857], [4.938, 7.596, 6.899], [1.471, 7.997, 8.544], [6.199, 8.6, 7.171], [1.042, 6.544, 6.02], [1.518, 5.007, 5.736], [0.704, 3.779, 6.456], [9.68, 8.814, 19.621], [4.565, 2.532, 19.897], [6.233, 6.427, 21.947], [9.733, 3.904, 21.757], [6.276, 3.665, 19.694], [7.983, 5.312, 22.239], [7.979, 9.191, 23.693], [0.959, 7.788, 19.568], [6.233, 3.903, 21.755], [0.946, 4.197, 16.524], [2.732, 6.426, 21.948], [8.074, 10.298, 20.107], [4.482, 5.313, 22.239], [0.981, 0.064, 22.225], [7.986, 6.752, 23.759], [7.893, 5.09, 20.046], [9.732, 1.184, 21.939], [0.939, 2.48, 19.824], [7.954, 7.762, 19.851], [2.798, 1.857, 18.179], [6.168, 7.349, 18.122], [4.48, 9.192, 23.696], [4.483, 6.751, 23.762], [0.934, 4.919, 20.115], [6.23, 9.155, 21.743], [4.481, 3.938, 23.708], [9.733, 6.43, 21.937], [4.48, 1.496, 23.753], [9.733, 9.158, 21.741], [6.233, 7.902, 23.329], [2.757, 6.619, 15.424], [6.307, 10.21, 18.204], [2.732, 9.153, 21.742], [7.951, 6.322, 18.331], [9.714, 3.677, 19.611], [8.002, 2.506, 20.01], [4.664, 5.111, 20.121], [0.981, 5.312, 22.238], [9.733, 7.9, 23.324], [0.983, 3.938, 23.71], [0.982, 1.496, 23.755], [2.992, 4.733, 18.211], [2.732, 7.901, 23.33], [2.732, 1.179, 21.937], [6.02, 3.498, 15.432], [4.724, 1.138, 18.404], [9.732, 2.646, 23.337], [6.232, 2.645, 23.335], [4.374, 10.289, 19.954], [0.878, 1.052, 18.397], [7.981, 3.938, 23.711], [2.536, 8.482, 14.854], [2.731, 3.902, 21.754], [4.248, 7.778, 19.669], [6.094, 4.793, 17.923], [4.481, 0.063, 22.223], [0.978, 6.751, 23.759], [6.232, 1.179, 21.941], [8.004, 1.045, 18.532], [2.715, 3.504, 19.677], [7.982, 1.496, 23.757], [2.569, 8.927, 19.561], [0.976, 10.315, 20.086], [9.384, 4.882, 17.978], [2.837, 7.209, 17.386], [0.981, 9.191, 23.695], [4.399, 6.201, 18.338], [7.982, 0.066, 22.224], [7.522, 5.668, 16.086], [9.742, 10.133, 18.031], [6.126, 8.794, 19.593], [2.732, 2.645, 23.333], [3.398, 3.756, 10.558], [4.855, 1.208, 16.252], [0.99, 5.918, 18.129], [7.914, 4.528, 11.616], [2.778, 5.16, 13.951], [2.252, 2.689, 14.766], [9.601, 5.22, 15.412], [6.393, 2.25, 18.157], [1.38, 9.429, 13.14], [7.516, 1.269, 15.54], [2.113, 9.848, 17.743], [2.908, 0.377, 15.693], [9.495, 7.541, 17.803], [0.474, 8.703, 16.541], [0.77, 1.331, 16.224], [4.734, 5.828, 16.08], [9.639, 2.178, 18.124], [9.384, 1.023, 14.446]]}, "structure_after_r2SCAN": {"cell_angstrom": [10.5, 10.5, 29.0], "elements": "O O Si O Si O O O O O Si Si O O O O O O O Si O O Si O O O O O Si O O O O Si O Si O Si O O Si O O O Si O O O Si O Si Si Si Si Si O O O O O O O O O Si Si Si Si O Si O Si Hf O O O Hf Hf O O O O O O Hf Hf O O O O O O O O O O O O O O O Hf Hf O O Hf Hf O O Hf Hf O O O Hf O O Hf Hf Hf O Hf O O O O O Hf O O Hf Hf O Hf O O O O Hf Hf O O Hf Hf Ca O Ca Ca O O Sm O Sm O O Ca O Sm O O O Sm", "tags": "000100110111100000111011001101010000010101100100101111111100111110000000112212212121222121111221222222112111122221221122112121122211211112121112111111111111111111", "positions_angstrom": [[3.497, 2.172, 6.336], [4.709, 10.22, 8.663], [0.591, 2.062, 8.698], [7.442, 2.561, 9.348], [2.102, 1.363, 6.346], [1.678, 7.81, 5.238], [0.96, 2.07, 10.257], [0.432, 6.495, 15.542], [9.574, 1.588, 8.354], [8.738, 0.268, 10.434], [6.061, 3.386, 9.265], [9.367, 7.092, 12.148], [5.635, 3.763, 10.723], [1.025, 2.388, 5.681], [9.637, 4.157, 6.429], [4.038, 8.484, 5.89], [7.383, 0.137, 8.305], [5.687, 0.768, 6.496], [3.855, 5.836, 10.488], [5.698, 1.777, 15.299], [9.201, 6.412, 10.601], [10.448, 8.305, 8.971], [4.93, 10.01, 10.321], [8.645, 6.005, 13.087], [1.365, 6.654, 7.619], [8.922, 6.267, 8.05], [7.929, 8.324, 9.475], [2.237, 7.823, 9.91], [2.509, 8.99, 5.996], [3.623, 2.812, 12.721], [2.26, 10.498, 5.471], [3.041, 0.252, 13.338], [4.19, 7.248, 8.267], [8.236, 1.189, 9.173], [9.948, 6.637, 5.703], [6.011, 10.142, 7.637], [7.526, 5.428, 6.009], [3.78, 7.258, 9.868], [5.747, 3.474, 6.411], [9.712, 2.998, 14.496], [4.978, 2.168, 6.95], [8.532, 8.571, 11.987], [0.392, 7.415, 12.362], [4.911, 2.234, 8.594], [9.001, 5.64, 6.558], [10.028, 9.514, 14.437], [5.216, 6.1, 6.371], [1.629, 1.094, 7.895], [0.168, 2.373, 11.718], [0.963, 3.523, 8.058], [5.654, 4.876, 16.083], [9.17, 7.314, 9.232], [0.486, 2.735, 15.516], [4.152, 1.228, 12.764], [7.92, 9.374, 10.718], [4.465, 8.506, 10.673], [5.519, 1.329, 13.672], [9.226, 2.979, 11.498], [6.573, 4.87, 8.464], [2.074, 9.091, 7.549], [0.154, 1.01, 12.588], [6.444, 9.976, 10.892], [1.25, 3.511, 12.261], [4.32, 0.769, 11.169], [2.35, 3.58, 13.473], [6.244, 4.941, 6.857], [4.938, 7.596, 6.899], [1.471, 7.997, 8.544], [6.199, 8.6, 7.171], [1.042, 6.544, 6.02], [1.518, 5.007, 5.736], [0.704, 3.779, 6.456], [9.192, 8.767, 19.397], [4.059, 2.468, 19.707], [5.733, 6.349, 21.725], [9.233, 3.826, 21.535], [5.794, 3.586, 19.491], [7.483, 5.233, 22.017], [7.479, 9.112, 23.471], [0.483, 7.76, 19.266], [5.733, 3.824, 21.533], [0.461, 3.962, 16.48], [2.232, 6.348, 21.726], [7.568, 10.225, 19.836], [3.982, 5.234, 22.017], [0.481, -0.014, 22.003], [7.486, 6.674, 23.537], [7.408, 5.011, 19.838], [9.232, 1.105, 21.717], [0.459, 2.414, 19.632], [7.491, 7.691, 19.656], [2.305, 1.856, 17.939], [5.701, 7.319, 17.925], [3.98, 9.113, 23.475], [3.983, 6.673, 23.54], [0.446, 4.852, 19.887], [5.73, 9.076, 21.521], [3.981, 3.86, 23.486], [9.233, 6.351, 21.715], [3.98, 1.418, 23.532], [9.233, 9.079, 21.519], [5.733, 7.823, 23.107], [2.425, 6.611, 15.263], [5.782, 10.157, 17.986], [2.232, 9.074, 21.521], [7.469, 6.274, 18.148], [9.226, 3.598, 19.391], [7.514, 2.427, 19.745], [4.171, 5.037, 19.907], [0.481, 5.234, 22.016], [9.233, 7.821, 23.102], [0.483, 3.86, 23.488], [0.482, 1.417, 23.534], [2.533, 4.711, 17.989], [2.232, 7.822, 23.108], [2.232, 1.1, 21.715], [5.658, 3.438, 15.306], [4.199, 1.081, 18.238], [9.232, 2.567, 23.115], [5.732, 2.566, 23.113], [3.881, 10.231, 19.767], [0.41, 1.001, 18.213], [7.481, 3.859, 23.489], [2.187, 8.489, 14.726], [2.231, 3.824, 21.532], [3.792, 7.716, 19.505], [5.654, 4.756, 17.745], [3.981, -0.016, 22.001], [0.478, 6.672, 23.537], [5.732, 1.101, 21.719], [7.502, 0.995, 18.223], [2.228, 3.463, 19.45], [7.482, 1.417, 23.535], [2.123, 8.862, 19.372], [0.482, 10.249, 19.867], [8.896, 4.825, 17.767], [2.416, 7.204, 17.211], [0.481, 9.112, 23.474], [3.952, 6.161, 18.177], [7.482, -0.013, 22.002], [7.044, 5.676, 15.89], [9.292, 10.069, 17.795], [5.674, 8.758, 19.387], [2.232, 2.566, 23.111], [3.322, 3.798, 10.631], [4.419, 1.159, 16.07], [0.552, 5.854, 17.941], [7.802, 4.557, 11.484], [2.583, 5.093, 13.861], [1.919, 2.613, 14.694], [9.186, 5.107, 15.338], [5.858, 2.201, 17.95], [1.152, 9.389, 12.89], [7.158, 1.206, 15.738], [1.762, 9.848, 17.582], [2.508, 0.301, 15.536], [9.001, 7.461, 17.559], [0.11, 8.626, 16.372], [0.307, 1.173, 15.974], [4.315, 5.787, 15.907], [9.179, 2.11, 17.903], [8.951, 0.874, 14.292]]}, "notes_on_the_results": {"known_limit": "Where our DFT code holds a lanthanide's 4f shell in the core, it uses pslibrary's PAW files with an added f projector. That projector was set by agreement with VASP, so a repeat in VASP isn't wholly independent. "}, "run_times": ["melt and quench of 2 cells with the learned potential PET-MAD, 64 runs (162 atoms): 2,143 to 5,808 s each on 4 vCPUs (AMD EPYC, Intel Xeon).", "r²SCAN relaxation in our DFT code, 128 runs (162 atoms): 126 to 911 s each on 16 vCPUs (AMD EPYC, Intel Xeon).", "HSE06 single point in our DFT code, 4 runs (162 atoms): 661 to 1,191 s each on 16 vCPUs (AMD EPYC, Intel Xeon)."]}